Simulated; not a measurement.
{"formula": "Y2IrAl", "space_group": "P2_1/m", "property": "electric field gradients and quadrupole couplings", "method": {"name": "r²SCAN", "program": "dft", "known_error": "These runs use's own PAW data, which differ from the ground state's."}, "notes": ["The gradients are for atoms at rest. Vzz is the tensor's principal value of largest size. A coupling is the size of eQVzz/h, for the isotope's tabulated quadrupole moment Q (Stone, IAEA, INDC(NDS)-0833, 2021). A site's number counts its element's sites in the structure's order.", "Spin–orbit coupling is left out, which can move the gradients at and beside Ir. In our tests it moved some heavy elements' by next to nothing, and Bi's in Bi₂Se₃ by over half."], "caution": "Some of these results are doubtful; see the notes after them.", "structure": {"cell": {"a": 6.08, "b": 3.834, "c": 8.545, "beta": 109.44}, "sites": [["Y", "2e", 0.1932, 0.25, 0.4046], ["Y", "2e", 0.7382, 0.25, 0.9472], ["Ir", "2e", 0.1248, 0.25, 0.7884], ["Al", "2e", 0.6482, 0.25, 0.284]], "relaxed_in": "r²SCAN", "starting_structure": "a calculated one from the Alexandria database"}, "values": {"sites": {"Y1": {"Vzz_1e21_V_per_m2": 2.1, "asymmetry": 0.56}, "Y2": {"Vzz_1e21_V_per_m2": -2.22, "asymmetry": 0.06}, "Ir": {"Vzz_1e21_V_per_m2": -34.0, "asymmetry": 0.4, "Vzz_axis": "at 49° to its shortest bond (to Al)", "isotope": "191Ir", "quadrupole_coupling_size_MHz": 671, "highest_NQR_line_MHz": 344}, "Al": {"Vzz_1e21_V_per_m2": -1.21, "asymmetry": 0.69, "isotope": "27Al", "quadrupole_coupling_size_MHz": 4.29, "highest_NQR_line_MHz": 1.19}}}, "ground_state": {"method": "r²SCAN", "program": "dft", "energy_above_hull_meV_per_atom": 85, "magnetic_order": "none"}, "notes_on_the_results": {"notes": ["By Löwdin's projections in the DFT code, Ir's d orbitals hold 8.17 electrons, and dxy + dx²−y² − (dxz + dyz)/2 − dz² is +0.02, with z along the axis of Vzz. These counts move charge from anions to cations, so they compare only between sites with like neighbours, and to about 0.03 electron. A positive imbalance makes Vzz more positive, but uneven p orbitals, which aren't counted, often outweigh it.", "The gradient at Ir is less sure than the known error says.", "At Y1, Y2 and Al, a coarser mesh of k-points may change the gradient by up to a quarter, or by 0.04 × 10²¹ V/m² where it is small."]}, "run_times": {"this_property": ["r²SCAN single point with electric field gradients (8 atoms, 2,100 k-points): 4.6 min on 4 vCPUs (Intel Xeon).", "r²SCAN single point with electric field gradients on a coarser k-mesh as a check (8 atoms, 1,056 k-points): 2.4 min on 4 vCPUs (Intel Xeon).", "r²SCAN single point (8 atoms, 486 k-points): 9 s on 16 vCPUs (AMD EPYC).", "Together these used 30 vCPU-minutes."]}}